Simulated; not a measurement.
{"series": "Loss of OSiMe3 from MCl2(OSiMe3) as a radical, in the gas", "what_changes": "the central atom, M", "about": "These values are gathered from the members' own records, and the series may have further members that aren't given here. A pair of members is compared in the methods that have both. The methods disagree on it if two put it in opposite orders, each by more than any stated margin, and it's otherwise too close to tell if one is within that margin. Signs are counted likewise. A percentage is null where the mean size is within the margin. Agreement between methods doesn't show that they're right.", "quantities": [{"quantity": "the reaction's enthalpy at 298 K, in kJ/mol", "methods_and_checks": [{"for": ["ScCl2(OSiMe3)", "YCl2(OSiMe3)", "LaCl2(OSiMe3)"], "about": "Single points, in Gaussian bases, on PBE0-D3(BJ) structures, with shared vibrational and spin–orbit terms. CCSD(T) is in a triple-zeta basis, with MP2's correction to quadruple zeta. A member may never have been made. The check that follows covers only the members that are marked as within it. On 30 measured transition metals' bond enthalpies (nearly all to F, Cl or methyl, and none of them to Zr or Hf), ωB97M-V is off by a mean of 18 kJ/mol (4.8%), and passes the marks that were set beforehand."}, {"for": ["BCl2(OSiMe3)", "AlCl2(OSiMe3)", "GaCl2(OSiMe3)", "InCl2(OSiMe3)", "PCl2(OSiMe3)", "SbCl2(OSiMe3)", "BiCl2(OSiMe3)"], "about": "Single points, in Gaussian bases, on PBE0-D3(BJ) structures, with shared vibrational and spin–orbit terms. CCSD(T) is in a triple-zeta basis, with MP2's correction to quadruple zeta. A member may never have been made. The check that follows covers only the members that are marked as within it. On 36 measured main-group bond enthalpies (nearly all to H, halogens or alkyls, and none of them to Ga or In), ωB97M-V is off by a mean of 10 kJ/mol (3.1%), and passes the marks that were set beforehand."}], "members": [{"member": "ScCl2(OSiMe3)", "note": "ωB97M-V's reaction energy is 29 kJ/mol below CCSD(T)'s 587 (both electronic), so the main value is unsure.", "ωB97M-V": 550.0, "PBE0-D3(BJ)": 542.2, "r²SCAN-D4": 544.0, "ωB97M(2)": 564.8, "CCSD(T)": 578.6}, {"member": "YCl2(OSiMe3)", "ωB97M-V": 564.7, "PBE0-D3(BJ)": 543.7, "r²SCAN-D4": 542.0, "ωB97M(2)": 560.8, "CCSD(T)": 571.5}, {"member": "LaCl2(OSiMe3)", "ωB97M-V": 567.0, "PBE0-D3(BJ)": 543.8, "r²SCAN-D4": 539.3, "ωB97M(2)": 562.5, "CCSD(T)": 563.2}, {"member": "BCl2(OSiMe3)", "ωB97M-V": 636.6, "PBE0-D3(BJ)": 610.2, "r²SCAN-D4": 594.6, "ωB97M(2)": 635.4, "CCSD(T)": 632.8}, {"member": "AlCl2(OSiMe3)", "ωB97M-V": 556.3, "PBE0-D3(BJ)": 526.6, "r²SCAN-D4": 525.3, "ωB97M(2)": 555.4, "CCSD(T)": 563.2}, {"member": "GaCl2(OSiMe3)", "ωB97M-V": 427.4, "PBE0-D3(BJ)": 412.8, "r²SCAN-D4": 407.8, "ωB97M(2)": 441.1, "CCSD(T)": 447.8}, {"member": "InCl2(OSiMe3)", "ωB97M-V": 359.7, "PBE0-D3(BJ)": 340.4, "r²SCAN-D4": 335.5, "ωB97M(2)": 369.1, "CCSD(T)": 369.7}, {"member": "PCl2(OSiMe3)", "ωB97M-V": 432.7, "PBE0-D3(BJ)": 411.4, "r²SCAN-D4": 402.2, "ωB97M(2)": 435.1, "CCSD(T)": 431.8}, {"member": "SbCl2(OSiMe3)", "ωB97M-V": 372.9, "PBE0-D3(BJ)": 362.2, "r²SCAN-D4": 357.8, "ωB97M(2)": 384.8, "CCSD(T)": 382.7}, {"member": "BiCl2(OSiMe3)", "ωB97M-V": 319.3, "PBE0-D3(BJ)": 312.3, "r²SCAN-D4": 309.4, "ωB97M(2)": 333.0, "CCSD(T)": 332.5}], "agreement": {"margin": 4.0, "all methods": {"on_each_member's_sign": {"agree": 10, "disagree": 0}, "on_each_pair's_order": {"agree": 39, "disagree": 4, "too_close_to_tell": 2}}, "PBE0-D3(BJ) against ωB97M-V": {"on_each_member's_sign": {"agree": 10, "disagree": 0}, "on_each_pair's_order": {"agree": 40, "disagree": 1, "too_close_to_tell": 4}, "mean_difference": -18.1, "mean_absolute_difference_as_percent_of_the_mean_size": 3.8, "mean_absolute_difference_in_changes_between_members_as_percent_of_their_mean_size": 7.3}, "r²SCAN-D4 against ωB97M-V": {"on_each_member's_sign": {"agree": 10, "disagree": 0}, "on_each_pair's_order": {"agree": 40, "disagree": 3, "too_close_to_tell": 2}, "mean_difference": -22.9, "mean_absolute_difference_as_percent_of_the_mean_size": 4.8, "mean_absolute_difference_in_changes_between_members_as_percent_of_their_mean_size": 10.0}, "ωB97M(2) against ωB97M-V": {"on_each_member's_sign": {"agree": 10, "disagree": 0}, "on_each_pair's_order": {"agree": 40, "disagree": 2, "too_close_to_tell": 3}, "mean_difference": 5.54, "mean_absolute_difference_as_percent_of_the_mean_size": 1.6, "mean_absolute_difference_in_changes_between_members_as_percent_of_their_mean_size": 7.2}, "CCSD(T) against ωB97M-V": {"on_each_member's_sign": {"agree": 10, "disagree": 0}, "on_each_pair's_order": {"agree": 39, "disagree": 4, "too_close_to_tell": 2}, "mean_difference": 8.72, "mean_absolute_difference_as_percent_of_the_mean_size": 2.2, "mean_absolute_difference_in_changes_between_members_as_percent_of_their_mean_size": 9.4}}}, {"quantity": "the length of the bond that breaks, in Å", "methods_and_checks": ["Relaxed in PBE0-D3(BJ), in the DFT code. On 33 measured gas-phase bond lengths, PBE0-D3(BJ) is off by a mean of 0.009 Å (0.5%), and passes the marks that were set beforehand."], "members": [{"member": "ScCl2(OSiMe3)", "PBE0-D3(BJ)": 1.832}, {"member": "YCl2(OSiMe3)", "PBE0-D3(BJ)": 1.986}, {"member": "LaCl2(OSiMe3)", "PBE0-D3(BJ)": 2.088}, {"member": "BCl2(OSiMe3)", "PBE0-D3(BJ)": 1.321}, {"member": "AlCl2(OSiMe3)", "PBE0-D3(BJ)": 1.658}, {"member": "GaCl2(OSiMe3)", "PBE0-D3(BJ)": 1.738}, {"member": "InCl2(OSiMe3)", "PBE0-D3(BJ)": 1.945}, {"member": "PCl2(OSiMe3)", "PBE0-D3(BJ)": 1.573}, {"member": "SbCl2(OSiMe3)", "PBE0-D3(BJ)": 1.906}, {"member": "BiCl2(OSiMe3)", "PBE0-D3(BJ)": 2.01}]}]}